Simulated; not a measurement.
{"formula": "Sr6Ag5", "space_group": "Immm", "property": "Bader charges", "method": {"name": "r²SCAN, with Bader's analysis of the density", "program": "our DFT code", "known_error": "In our tests on over 100 crystals, our DFT code's and VASP's mean charges of an element differed by 0.01 e in the median, and by about 0.3 e at most, in perchlorates, where our DFT code's match a calculation with all the electrons."}, "notes": ["Sites are numbered by element in the order of the structure's list, and are given only where an element's atoms differ by 0.05 e or more.", "A Bader charge is not an oxidation state: in a salt it's usually smaller, and in an alloy it also counts how the atoms share the space.", "Our own script averages the atoms' charges, and gives any maximum of the density on a bond between two like atoms of a non-metal or metalloid to those atoms.", "Electrons between the atoms, as in an electride, count as an atom's unless the density has a maximum there."], "structure": {"cell": {"a": 5.515, "b": 7.813, "c": 16.527}, "sites": [["Sr", "4g", 0, 0.2472, 0], ["Sr", "8l", 0, 0.2515, 0.3324], ["Ag", "2b", 0, 0.5, 0.5], ["Ag", "4i", 0, 0, 0.1668], ["Ag", "4j", 0.5, 0, 0.3331]], "relaxed_in": "r²SCAN", "starting_structure": "a calculated one from the Alexandria database"}, "values": {"mean_charges_e": {"Sr": 1.24, "Ag": -1.49}, "charges_of_unlike_sites_e": {"Ag1": -1.64, "Ag2": -1.33, "Ag3": -1.58}, "mean_basin_volumes_Å3": {"Sr": 23.7, "Ag": 42.7}}, "ground_state": {"method": "r²SCAN", "program": "our DFT code", "energy_above_hull_meV_per_atom": 69, "magnetic_order": "none"}, "run_times": {"this_property": ["Our DFT code, r²SCAN single point with Bader charges (11 atoms, 243 k-points): 53 s on 4 vCPUs (Intel Xeon)."]}}